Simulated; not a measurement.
{"step": "C2H2* → 2 CH*", "face": "PtSi(011)", "about": "Part of a network of reactions for the thermal atomic layer deposition of PtSi on itself. The slab was cut from the crystal at rev-vdW-DF2's lattice (a = 5.657, b = 3.626, c = 5.967 Å), and is 8.2 Å thick, with its lowest 50% of atoms held and Si outermost. In rev-vdW-DF2 it had the lowest surface energy of 37 endings of 9 low-index faces that aren't polar, each in its smallest cell, at chemical potentials midway between those of the film's equilibria with its two neighbouring solids. In rev-vdW-DF2's tests of this slab with Cl, CO and an adatom, a finer k-mesh than the energies' moved an energy of adsorption by up to 0.02 eV (1.4%), and more held layers by 0.11 eV (9.7%), where the percentages are of those energies' mean size.", "method": "Plane-wave PAW DFT in our DFT code. rev-vdW-DF2 made the structures and vibrations, from starts that learned potentials proposed, and r²SCAN+rVV10, optB88-vdW and RPBE are single points on those structures. optB88-vdW is close kin to rev-vdW-DF2, so their agreement shows little, and RPBE has no dispersion, so it binds large fragments too weakly. A star marks what is adsorbed. Each fragment is alone in its cell on a clean face, where a film that grows is crowded and rough. Energies are electronic, with no zero-point energy unless they say so. The slab is Pt48Si48, with its lowest 48 atoms held, in a cell of 1.58 nm² by 25 Å, with a dipole correction. Its k-mesh is 2×2 shifted for structures and 2×2 shifted for energies, which are extrapolated from a Gaussian smearing of 0.2 eV. Each energy had a search for lower electronic states. rev-vdW-DF2's also tested for a magnet, and the other methods have spin only where it found one. Wavenumbers are with the slab held still, so by the reduced mass the stretch of a bond to one of its atoms is too low, by up to about half where that atom is much the lighter. Reactants and products are each at their lowest found, and apart, from runs that aren't among those timed here. Free molecules and solids were relaxed in rev-vdW-DF2 too, in cells and meshes of their own, and each method has one cutoff for them and the slab. Atoms count as bonded within 1.22 times the sum of their covalent radii plus 0.1 Å, and hollows of different stacking aren't told apart.", "search": "The learned potential PET-MAD began 18 scans and 40 guesses with the bonds half made, and refined the lowest, which it also tried at 24 other places. Another learned potential climbed from 32 copies of the lowest tops. DFT tried 3 of the lowest paths, and a lower one may exist. Moves between sites and conformers are taken to be faster than the step. One calculator jumped between all these structures, which is the likely cause of any warning on its trajectory's energy.", "known_errors": ["Against 15 barriers of small molecules on Ru, Rh, Ir and NiAl, derived from measurements (three are those of functionals that match molecular beams, one of them RPBE), the mean absolute error was 0.41 eV (46% of the mean size) in rev-vdW-DF2, 0.50 (55%) in r²SCAN+rVV10, 0.35 (39%) in optB88-vdW and 0.16 (18%) in RPBE. On average rev-vdW-DF2 put the 7 from the gas 0.56 eV (77%) too low, the 5 splittings on the surface 0.29 eV (31%) too low and the 3 recombinations 0.28 eV (22%) too high. In rev-vdW-DF2, 29 differences between them of over 0.2 eV (0.87 on average) were 58% off, and 86% had the right sign. So rev-vdW-DF2 missed our pass mark (0.2 eV and 25%, with differences under 50% off and 85% right in sign). RPBE met it. Trends between faces are barely tested. No measured case had a halogen, a precursor or a large ligand, or was on Mo or a silicide.", "A random 162 steps were searched again on PET-MAD alone, about three times as hard and from another seed. In rev-vdW-DF2 its top was over 0.1 eV lower (about 14% of a typical barrier) in 24, and that much higher in 11. Only 10 of the lower ones were converged saddles that lead to the products, and those were at most 0.5 eV lower.", "As a test of the program alone, VASP made r²SCAN+rVV10 single points on the same structures for 1099 steps of smaller fragments without spin. Its barriers differed from our DFT code's by a mean 0.004 eV (0.6% of their mean size), and by at most 0.03."], "outcome": "The top is a saddle that was converged on DFT's forces, with a negative curvature along its mode. DFT relaxations from its two sides gave the structures before and after it. Those could stop at 0.05 eV/Å, so either may be a shelf and no true minimum.", "top_above_the_reactants_eV": {"rev-vdW-DF2": 2.78, "r²SCAN+rVV10": 2.95, "optB88-vdW": 2.77, "RPBE": 2.98, "range": "0.21 eV, 7% of their mean size (0.18 eV without RPBE)"}, "top_above_the_free_molecule_eV": {"rev-vdW-DF2": 0.49, "r²SCAN+rVV10": 0.35, "optB88-vdW": 0.52, "RPBE": 1.11, "range": "0.76 eV, 123% of their mean size (0.17 eV without RPBE)", "signs": "agree"}, "reaction_energy_eV": {"rev-vdW-DF2": 1.86, "r²SCAN+rVV10": 1.84, "optB88-vdW": 1.83, "RPBE": 2.06, "range": "0.23 eV, 12% of their mean size (0.03 eV without RPBE)", "signs": "agree"}, "rates": {"about": "By transition-state theory, at kT/h over the highest in free energy of the top and the two sides, with no tunnelling, diffusion or count of equivalent paths. Where two fragments meet, a constant is per site, and is to be multiplied by both coverages. The adsorbate's atoms vibrate harmonically on a rigid slab, with imaginary modes and those under 50 cm⁻¹ raised to that, which understates the entropy of what is loosely bound.", "°C": [200, 300, 400], "forward": {"rev-vdW-DF2_zero_point_change_to_the_top_eV": -0.08, "rev-vdW-DF2_prefactor_over_the_top_at_300_°C_per_s": "3.4e+12", "log10_rate_constant_per_s": {"rev-vdW-DF2": [-16.3, -11.2, -7.6], "r²SCAN+rVV10": [-18.1, -12.7, -8.9], "optB88-vdW": [-16.2, -11.1, -7.6], "RPBE": [-18.4, -13.0, -9.2], "range": [2.2, 1.9, 1.6], "range_without_RPBE": [1.9, 1.6, 1.3]}}, "backward": {"rev-vdW-DF2_zero_point_change_to_the_top_eV": -0.03, "rev-vdW-DF2_prefactor_over_the_top_at_300_°C_per_s": "7.4e+12", "log10_rate_constant_per_s": {"rev-vdW-DF2": [3.3, 5.0, 6.2], "r²SCAN+rVV10": [1.4, 3.4, 4.8], "optB88-vdW": [3.1, 4.9, 6.1], "RPBE": [3.3, 5.0, 6.2], "range": [1.9, 1.6, 1.4], "range_without_RPBE": [1.9, 1.6, 1.4]}}, "from_the_gas": {"about": "Of an ideal gas that is trapped at every collision, and then either leaves or takes this step, on 15 sites a nm².", "collisions_per_site_and_s_at_10_Pa": [16000.0, 14000.0, 13000.0], "log10_chance_per_collision": {"rev-vdW-DF2": [-9.6, -8.6, -7.9], "r²SCAN+rVV10": [-8.1, -7.4, -6.8], "optB88-vdW": [-9.8, -8.8, -8.1], "RPBE": [-16.1, -14.0, -12.5], "range": [8.0, 6.6, 5.7], "range_without_RPBE": [1.7, 1.4, 1.3]}}}, "in_rev-vdW-DF2": {"apart": {"C2H2*": "C to 1 Si (×2)", "CH*": "C to 1 Pt and 2 Si"}, "along_the_path": {"before": {"eV_against_the_top_on_the_structures_mesh": -2.75, "parting_C1–C3_Å": 1.4, "bonded": "C to 1 Pt and 1 Si (×2)"}, "top": {"eV_against_the_top_on_the_structures_mesh": 0.0, "parting_C1–C3_Å": 2.0, "bonded": "C to 2 Pt and 1 Si; C to 1 Pt and 2 Si"}, "after": {"eV_against_the_top_on_the_structures_mesh": -0.63, "parting_C1–C3_Å": 2.75, "bonded": "C to 2 Pt and 1 Si; C to 1 Pt and 2 Si"}}, "at_the_top": {"bonds_to_the_slab_Å": {"C1–Si(s)": [1.85], "C1–Pt(s)": [2.09, 2.48], "C3–Si(s)": [1.87, 1.98], "C3–Pt(s)": [2.3]}, "own_bonds_Å": {"C1–H2": 1.1, "C3–H4": 1.09}, "bader_charge_e": -1.89, "bader_charges_e": {"C1": -0.81, "H2": 0.08, "C3": -1.24, "H4": 0.09}, "work_function_eV": {"clean": 5.07, "with_it": 4.82}, "d_band_centre_of_the_bonded_atoms_when_clean_eV": -3.4, "largest_move_of_a_slab_atom_Å": 1.47, "wavenumbers_cm-1": "316i 252 435 511 542 594 780 849 869 930 3046 3074", "structure_Å": "C1 0.00 0.00 0.70; H2 0.42 -0.69 1.43; C3 0.98 1.68 1.14; H4 1.72 1.34 1.87; Pt(s) -0.61 -1.61 -1.09; Pt(s) 1.03 0.76 -0.96; Si(s) -0.99 1.53 1.03; Si(s) 1.16 3.12 -0.04"}}, "notes": ["No barrier was sought between the gas and its adsorbed state."], "notes_on_the_results": {"doubts": ["CH* moves an atom of the slab by 0.8 Å, so it doesn't simply lie on the face as that was cut.", "The top moves an atom of the slab by 1.47 Å, so it doesn't simply lie on the face as that was cut."]}, "run_times": ["a search for a fragment's poses with the learned potential PET-MAD (100 atoms): 190 s on 16 vCPUs (AMD EPYC).", "a search for a step's saddles with the learned potential PET-MAD (100 atoms): 1,834 s on 16 vCPUs (AMD EPYC).", "rev-vdW-DF2 search for a saddle and its ends in our DFT code, with the learned potential PET-MAD choosing the steps, 2 runs (100 atoms): 574 to 956 s each on 16 vCPUs (AMD EPYC).", "rev-vdW-DF2 relaxation of a slab in our DFT code (96 atoms): 43 s on 16 vCPUs (AMD EPYC).", "rev-vdW-DF2 single point on a slab in our DFT code, with a search for lower electronic states, 3 runs (96 to 100 atoms): 25 to 1,239 s each on 16 vCPUs (AMD EPYC, Intel Xeon).", "r²SCAN+rVV10 single point on a slab in our DFT code, with a search for lower electronic states, 2 runs (96 to 100 atoms): 137 to 256 s each on 16 vCPUs (AMD EPYC, Intel Xeon).", "optB88-vdW single point on a slab in our DFT code, with a search for lower electronic states, 2 runs (96 to 100 atoms): 42 to 51 s each on 16 vCPUs (AMD EPYC).", "RPBE single point on a slab in our DFT code, with a search for lower electronic states, 2 runs (96 to 100 atoms): 25 to 33 s each on 16 vCPUs (AMD EPYC).", "searches for saddles and their ends with a learned potential, and not DFT (100 atoms): 21 s on one shared H100.", "rev-vdW-DF2 force constants of an adsorbate by finite differences in our DFT code (100 atoms): 554 s on 16 vCPUs (AMD EPYC)."]}